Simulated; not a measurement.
{"formula": "TaRh2Pt", "space_group": "P4/mmm", "property": "relaxed structure and formation energy", "method": {"name": "r²SCAN", "program": "dft", "known_error": "On alloys and other crystals with few anions or none in our tests, it missed measured formation enthalpies by 0.05 eV per atom and volumes by 1.5% on average. Its competing phases and elements may have used any of our builds. Put on one zero, their energies agreed within 0.13 meV per atom in nine of ten, but about one magnetic run in fifty ended in another state."}, "notes": ["A learned potential took the relaxation's first steps, and DFT finished it. No distortion of lower symmetry was looked for, except any that an order of spins or orbitals brings, so the crystal may be unstable against one.", "The values with spin–orbit coupling rest on a further run, with no atom moved. All the others leave it out.", "The hull is built from a list of measured and predicted phases of these elements, in the same method. Most of those were relaxed by a learned potential and then loosely by DFT, which in a few left the potential's cell as it was.", "In our tests the cohesive energies of 22 transition metals missed by 0.4 eV per atom on average, and a compound carries its elements' errors in proportion.", "The states at the Fermi level are averaged over about 0.1 eV.", "The formation energy is relative to bcc Ta, fcc Rh and fcc Pt.", "Our list of phases has no other structure of this formula, so none was compared."], "values": {"formation_energy_eV_per_atom": -0.722, "energy_above_hull_meV_per_atom": 0, "cohesive_energy_eV_per_atom": 6.85, "band_gap_eV": 0.0, "states_at_fermi_level_per_eV_per_atom": 0.68, "unenhanced_sommerfeld_coefficient_mJ_per_K2_per_mol_of_atoms": 1.6, "density_g_per_cm3": 16.35, "volume_Å3_per_atom": 14.78, "magnetic_order": "none", "formation_energy_with_spin_orbit_eV_per_atom": -0.722, "band_gap_with_spin_orbit_eV": 0.0, "states_at_fermi_level_with_spin_orbit_per_eV_per_atom": 0.68, "dimensions_of_bonding": 3, "is_polar": false, "nearest_neighbours_Å": {"Rh–Pt": 2.74, "Ta–Rh": 2.74}, "neighbours": {"Ta": "8 Rh at 2.74 Å and 4 Pt at 2.78 Å [cuboctahedron]", "Rh": "4 Ta at 2.74 Å, 4 Pt at 2.74 Å and 4 Rh at 2.78 Å [cuboctahedron]", "Pt": "8 Rh at 2.74 Å and 4 Ta at 2.78 Å [cuboctahedron]"}, "shortest_distances_of_other_pairs_Å": {"Ta–Ta": 3.83, "Pt–Pt": 3.83}, "lowest_mixture_of_other_formulas": [{"formula": "Ta2Rh5Pt", "space_group": "Pbam", "share_of_atoms": 0.667, "formation_energy_eV_per_atom": -0.692, "structure_is_by_analogy": true}, {"formula": "TaRhPt2", "space_group": "Cmcm", "share_of_atoms": 0.333, "formation_energy_eV_per_atom": -0.75, "structure_is_from": "our own calculations"}], "energy_above_that_mixture_meV_per_atom": -11}, "structure": {"cell": {"a": 3.927, "c": 3.832}, "sites": [["Ta", "1a", 0, 0, 0], ["Rh", "2e", 0, 0.5, 0.5], ["Pt", "1c", 0.5, 0.5, 0]], "relaxed_in": "r²SCAN", "before_relaxation": {"source": "a calculated one from the Open Quantum Materials Database", "space_group": "P4/mmm", "cell": {"a": 3.951, "c": 3.859}, "sites": [["Ta", "1a", 0, 0, 0], ["Rh", "2e", 0, 0.5, 0.5], ["Pt", "1c", 0.5, 0.5, 0]]}}, "notes_on_the_results": {"notes": ["The relaxed crystal is itself among the listed phases, one from OQMD.", "No lower state came from starting with parallel or opposed spins."]}, "run_times": {"relaxation_and_ground_state": ["The learned potential PET-MAD, first guess at the structure, which DFT may not use (4 atoms): 9 s on 4 vCPUs (AMD EPYC).", "r²SCAN single point, 11 runs: from 4 s (4 atoms, 600 k-points, light settings) to 16 s (8 atoms, 300 k-points, spin-polarised, light settings) on 4 vCPUs (AMD EPYC), summing to 1.7 min.", "r²SCAN relaxation (4 atoms, 600 k-points, 4 steps): 11 s on 4 vCPUs (AMD EPYC).", "r²SCAN relaxation (4 atoms, 3,528 k-points, 4 steps): 10 s on 16 vCPUs (AMD EPYC).", "r²SCAN single point with band energies (4 atoms, 686 k-points, bands at 333 k-points): 12 s on 4 vCPUs (AMD EPYC).", "r²SCAN single point with density of states (4 atoms, 2,304 k-points): 14 s on 4 vCPUs (AMD EPYC).", "r²SCAN+SOC single point with density of states (4 atoms, 2,304 k-points): 15 s on 16 vCPUs (AMD EPYC).", "Together these used 17 vCPU-minutes."]}}